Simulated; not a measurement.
{"formula": "TaFe2Pt", "space_group": "I-4m2", "property": "Bader charges", "method": {"name": "r²SCAN, with Bader's analysis of the density", "program": "our DFT code", "known_error": "In our tests on over 100 crystals, our DFT code's and VASP's mean charges of an element differed by 0.01 e in the median, and by about 0.3 e at most, in perchlorates, where our DFT code's match a calculation with all the electrons."}, "notes": ["A Bader charge is not an oxidation state: in a salt it's usually smaller, and in an alloy it also counts how the atoms share the space.", "Our own script averages the atoms' charges, and gives any maximum of the density on a bond between two like atoms of a non-metal or metalloid to those atoms.", "Electrons between the atoms, as in an electride, count as an atom's unless the density has a maximum there.", "The values leave out spin–orbit coupling.", "The remaining notes are on the crystal's structure and ground state.", "r²SCAN puts the magnetic metals Cr, Fe and Co too low in energy beside many of their compounds, so one that has been made can seem unstable, most of all where that element is among its competing phases.", "r²SCAN can give a metal moments that are too large, or that the real one lacks, and can choose the wrong order."], "structure": {"cell": {"a": 3.766, "c": 7.927}, "sites": [["Ta", "2a", 0, 0, 0], ["Fe", "2b", 0, 0, 0.5], ["Fe", "2c", 0, 0.5, 0.25], ["Pt", "2d", 0, 0.5, 0.75]], "relaxed_in": "r²SCAN", "starting_structure": "a calculated one from the Alexandria database"}, "values": {"mean_charges_e": {"Ta": 1.28, "Fe": 0.1, "Pt": -1.48}, "mean_basin_volumes_Å3": {"Ta": 13.2, "Fe": 11.7, "Pt": 19.6}}, "ground_state": {"method": "r²SCAN", "program": "our DFT code", "energy_above_hull_meV_per_atom": 55, "magnetic_order": "ferromagnetic"}, "run_times": {"this_property": ["Our DFT code, r²SCAN single point with Bader charges (4 atoms, 3,888 k-points, spin-polarised): 1.7 min on 4 vCPUs (Intel Xeon)."]}}